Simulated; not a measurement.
{"material": "amorphous Hf₇₆La₁₉Si₅ oxide", "family": "amorphous high-κ oxides", "design": {"base": "Hf", "second": "La", "second_percent": 19, "third": "Si", "third_percent": 5, "fourth": null, "fourth_percent": 0, "nitrogen": 0}, "nominal_atomic_percent": {"Hf": 26.16, "La": 6.54, "O": 65.58, "Si": 1.72}, "method": "One cell of this glass, which learned potentials quenched from the melt and DFT then relaxed. One cell's values scatter about the glass's. Springs kept the hot anions from pairing. So fast a quench leaves more disorder than a real glass has, and the composition may really crystallise or unmix. VASP then calculated the cells in r²SCAN+rVV10 at one k-point, without spin. A cell counts as relaxed if no force is over 0.15 eV/Å. A learned potential proposes how the ions follow a strain or a field, and directions in which it slides are pinned. That can leave one cell's modulus a fifth too high. The moduli are Voigt's averages, an upper bound. Neighbours are counted within 1.32 times the cation's usual distance to its three nearest anions, and their means are over the cations. The mean bond length averages each kind of bond's median. The formation energy is from the elements' crystals and molecules, whose runs had their own cutoff and k-meshes, with no correction. The electrons' responses are plain r²SCAN's. The spectrum is of independent electrons on a finer mesh, with the empty bands raised by HSE06's shift. Tauc's line is fitted where α is 30,000 to 200,000 per cm, and no gap is given where it ends well below the cells' lowest transitions. The index is at 633 nm, from ε∞ in a finite field, with that spectrum's dispersion.", "check_against_measurements": {"summary": "Against measurements on dense films and bulk glasses of oxides and oxynitrides, this method's mean error, and its root-mean-square error in a change, were: density 1% low and 5% (45 cases); Young's modulus 18% low and 21% (29 cases); index 1% high and 3% (34 cases); dielectric constant κ 3% low and 37% (76 cases); Tauc gap 13% low and 23% (31 cases, and 1 with no value). Over amorphous materials of all sorts, they were 1% high and 2% for 50 bond lengths, and 1% high and 13% for 53 coordination numbers. No formation energy or thermal conductivity was compared.", "properties": {"density": {"bar": "met", "least_change_taken_as_resolved": "12%"}, "Young's modulus": {"bar": "missed, with an error in a change of 21% (23% among films), against a bar of 11% and 64% for predicting no change", "least_change_taken_as_resolved": "26%"}, "refractive index": {"bar": "missed, with an error in a change of 4.1% among films, against a bar of 3.5% and 19% for predicting no change", "least_change_taken_as_resolved": "7%"}, "dielectric constant κ": {"bar": "missed, with an error in a change of 37% (45% among films), against a bar of 15% and 90% for predicting no change", "least_change_taken_as_resolved": "57%"}, "Tauc gap": {"bar": "missed, with an error in a change of 23%, against a bar of 9% and 39% for predicting no change", "least_change_taken_as_resolved": "26%"}, "mean bond length": {"bar": "missed, with an error in a change of 2.7% among films, against a bar of 2% and 22% for predicting no change", "least_change_taken_as_resolved": "4%"}, "mean coordination number": {"bar": "missed, with an error in a change of 13% (15% among films), against a bar of 10% and 69% for predicting no change", "least_change_taken_as_resolved": "17%"}}}, "atoms_in_the_cell": {"Hf": 26, "La": 6, "O": 65, "Si": 2}, "density_g_per_cm3": 8.695, "youngs_modulus_gpa": 132.43, "mean_coordination": 6.412, "mean_bond_length_angstrom": 2.173, "formation_energy_ev_per_atom": -3.729, "static_dielectric_constant": 20.122, "refractive_index": 2.079, "tauc_gap_ev": 5.744, "bulk_modulus_gpa": 137.636, "shear_modulus_gpa": 49.428, "electronic_dielectric_constant": 4.202, "hse06_gap_between_levels_at_gamma_ev": 5.631, "failures": [], "structure_from_the_learned_potential": {"cubic_cell_side_angstrom": 10.824, "positions_angstrom": {"Hf": [[5.736, 1.789, 4.098], [1.777, 6.074, 9.3], [6.833, 7.858, 0.606], [3.494, 5.541, 1.185], [1.716, 8.585, 7.099], [0.589, 4.145, 2.865], [7.83, 4.106, 2.955], [2.328, 0.403, 8.931], [4.3, 1.821, 0.455], [2.546, 1.444, 4.975], [7.452, 7.402, 7.887], [0.406, 8.595, 0.338], [0.087, 10.346, 4.963], [8.135, 2.647, 10.753], [3.798, 8.639, 10.386], [9.75, 10.687, 8.636], [9.234, 5.752, 0.251], [3.528, 3.273, 7.682], [3.983, 4.432, 4.419], [4.371, 9.694, 5.989], [5.359, 9.877, 2.629], [4.278, 6.426, 7.122], [6.338, 7.33, 4.554], [7.819, 10.38, 5.865], [0.951, 2.968, 10.439], [7.449, 2.904, 7.174]], "La": [[9.645, 7.282, 3.593], [6.319, 10.803, 9.083], [2.394, 8.044, 3.639], [8.671, 0.037, 2.013], [10.663, 5.223, 6.523], [5.893, 4.735, 9.826]], "O": [[0.062, 6.629, 10.345], [8.587, 0.81, 10.217], [0.424, 1.304, 9.433], [9.449, 3.136, 6.516], [8.804, 6.373, 6.964], [7.178, 2.765, 5.13], [3.321, 5.859, 3.091], [4.225, 0.314, 4.385], [2.264, 3.247, 3.813], [2.589, 1.584, 7.077], [9.689, 5.139, 2.171], [5.665, 8.057, 6.644], [1.625, 4.501, 1.04], [0.173, 2.256, 1.807], [6.124, 2.136, 10.42], [6.838, 10.818, 3.881], [2.19, 10.195, 5.522], [7.629, 5.85, 3.924], [0.688, 7.854, 2.185], [0.832, 6.891, 7.75], [9.08, 0.926, 4.71], [2.544, 7.018, 0.176], [7.832, 8.453, 5.252], [5.064, 1.112, 2.153], [3.66, 5.069, 8.845], [3.085, 4.793, 6.329], [4.278, 2.618, 5.351], [0.176, 10.506, 1.229], [4.142, 0.037, 10.144], [7.872, 3.697, 8.972], [0.58, 5.595, 4.26], [5.924, 0.022, 6.507], [9.906, 3.754, 10.64], [5.468, 3.008, 7.792], [2.261, 1.398, 0.855], [0.496, 1.708, 5.364], [7.508, 4.607, 0.939], [9.7, 3.41, 3.966], [1.944, 9.488, 10.205], [0.536, 8.332, 5.345], [0.85, 10.163, 7.977], [6.063, 5.897, 7.852], [3.147, 7.522, 8.557], [9.739, 10.235, 6.562], [2.99, 2.381, 9.506], [1.509, 0.413, 3.332], [6.717, 9.884, 0.988], [3.873, 9.036, 1.565], [9.83, 9.23, 9.915], [3.464, 9.891, 7.798], [5.157, 6.583, 0.554], [7.888, 9.4, 7.977], [8.802, 7.544, 1.223], [1.108, 4.231, 8.815], [5.128, 5.855, 5.242], [6.486, 8.011, 2.631], [4.294, 3.828, 0.687], [5.621, 3.722, 3.297], [4.744, 8.667, 4.201], [8.021, 1.098, 7.583], [5.753, 8.56, 9.73], [9.777, 9.593, 3.56], [3.173, 7.767, 5.952], [7.946, 2.26, 1.975], [7.737, 6.66, 9.857]], "Si": [[1.072, 0.881, 1.84], [9.804, 2.302, 5.16]]}}, "structure_relaxed_by_dft": {"cubic_cell_side_angstrom": 10.786, "positions_angstrom": {"Hf": [[5.726, 1.775, 4.07], [1.764, 6.03, 9.283], [6.813, 7.844, 0.595], [3.493, 5.546, 1.175], [1.717, 8.542, 7.112], [0.601, 4.154, 2.834], [7.807, 4.07, 2.993], [2.308, 0.408, 8.889], [4.282, 1.827, 0.458], [2.542, 1.433, 4.953], [7.443, 7.378, 7.841], [0.401, 8.547, 0.33], [0.097, 10.301, 4.972], [8.112, 2.642, 10.74], [3.783, 8.625, 10.312], [9.703, 10.653, 8.604], [9.193, 5.726, 0.263], [3.502, 3.264, 7.668], [3.973, 4.401, 4.397], [4.34, 9.654, 5.965], [5.309, 9.841, 2.616], [4.27, 6.386, 7.098], [6.307, 7.299, 4.54], [7.781, 10.351, 5.832], [0.956, 2.952, 10.4], [7.427, 2.942, 7.135]], "La": [[9.599, 7.253, 3.613], [6.284, 0.018, 9.032], [2.358, 7.973, 3.647], [8.624, 0.013, 2.006], [10.684, 5.191, 6.474], [5.887, 4.717, 9.799]], "O": [[0.059, 6.587, 10.317], [8.543, 0.806, 10.17], [0.409, 1.291, 9.415], [9.434, 3.133, 6.52], [8.791, 6.324, 6.919], [7.193, 2.815, 5.054], [3.323, 5.834, 3.081], [4.21, 0.298, 4.34], [2.247, 3.225, 3.798], [2.604, 1.556, 7.056], [9.657, 5.119, 2.177], [5.632, 8.023, 6.623], [1.625, 4.499, 1.0], [0.158, 2.257, 1.801], [6.104, 2.14, 10.395], [6.818, 10.763, 3.858], [2.208, 10.14, 5.509], [7.594, 5.83, 3.919], [0.671, 7.827, 2.184], [0.816, 6.852, 7.748], [9.052, 0.936, 4.686], [2.521, 7.014, 0.18], [7.795, 8.406, 5.26], [5.049, 1.127, 2.154], [3.661, 5.052, 8.815], [3.056, 4.766, 6.304], [4.271, 2.593, 5.324], [0.161, 10.458, 1.216], [4.108, 0.047, 10.107], [7.854, 3.675, 8.947], [0.637, 5.618, 4.222], [5.885, 0.05, 6.452], [9.88, 3.752, 10.593], [5.445, 2.99, 7.76], [2.249, 1.39, 0.863], [0.51, 1.688, 5.391], [7.486, 4.579, 0.942], [9.722, 3.43, 3.991], [1.913, 9.442, 10.125], [0.52, 8.299, 5.362], [0.836, 10.146, 7.914], [6.071, 5.861, 7.802], [3.129, 7.477, 8.531], [9.682, 10.226, 6.547], [2.969, 2.378, 9.487], [1.479, 0.403, 3.334], [6.667, 9.865, 0.975], [3.836, 9.009, 1.544], [9.79, 9.172, 9.857], [3.453, 9.823, 7.798], [5.143, 6.578, 0.542], [7.849, 9.382, 7.94], [8.778, 7.535, 1.228], [1.137, 4.188, 8.74], [5.113, 5.814, 5.231], [6.457, 7.987, 2.618], [4.265, 3.823, 0.678], [5.595, 3.716, 3.273], [4.715, 8.625, 4.19], [7.973, 1.121, 7.521], [5.739, 8.537, 9.671], [9.727, 9.561, 3.577], [3.153, 7.721, 5.944], [7.927, 2.241, 1.995], [7.724, 6.644, 9.811]], "Si": [[1.05, 0.873, 1.838], [9.788, 2.294, 5.165]]}}, "run_times": ["melt and quench on the learned potential PET-MAD-S 1.6 (with VASP's single points, to correct its pressure), 6 runs (99 to 101 atoms): 4,861 to 7,745 s each on 4 vCPUs (AMD EPYC, Intel Xeon).", "r²SCAN+rVV10 relaxation in VASP, 6 runs (99 to 101 atoms): 442 to 1,545 s each on 16 vCPUs (AMD EPYC, Intel Xeon).", "r²SCAN response to a field in VASP, 4 runs (99 to 101 atoms): 1,704 to 5,478 s each on 16 vCPUs (AMD EPYC).", "r²SCAN+rVV10 force constants in VASP, 4 runs (99 to 101 atoms): 669 to 1,116 s each on 16 vCPUs (AMD EPYC, Intel Xeon).", "r²SCAN+rVV10 elastic constants in VASP, 6 runs (99 to 101 atoms): 1,174 to 3,517 s each on 16 vCPUs (AMD EPYC, Intel Xeon).", "HSE06 levels in VASP, 4 runs (99 to 101 atoms): 296 to 371 s each on 16 vCPUs (AMD EPYC).", "r²SCAN optical spectrum in VASP, 4 runs (99 to 101 atoms): 688 to 1,186 s each on 16 vCPUs (AMD EPYC).", "r²SCAN response to a field in VASP (again, by damped steps, as the Born charges had missed their sum rule) (101 atoms): 3,043 s on 16 vCPUs (Intel Xeon)."]}